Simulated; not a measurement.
{"formula": "KBrCl3", "space_group": "P1", "property": "spin–orbit splittings at the band edges", "method": {"name": "r²SCAN with spin–orbit coupling", "program": "dft", "known_error": "In our tests on 11 semiconductors with no atom heavier than tellurium, r²SCAN's split-off energies were typically 5% under the measured ones (in Carrier and Wei, arXiv:cond-mat/0403409), while its gaps are usually too narrow, and its spin splittings have had only one test against measurement (Sakano et al., arXiv:1205.3005)."}, "notes": ["The bands, and so the gap, were made self-consistent with spin–orbit coupling, with no atom moved.", "Coordinates of k are in the reciprocal axes of the conventional cell.", "The remaining notes are on the crystal's structure and ground state.", "The gap of a halide in r²SCAN+rVV10 is typically 25 to 35% too narrow, by our tests."], "structure": {"cell": {"a": 5.246, "b": 6.931, "c": 8.326, "alpha": 97.97, "beta": 90.19, "gamma": 100.09}, "sites": [["K", "1a", 0, 0, 0], ["K", "1a", 0.4759, 0.6451, 0.4805], ["Br", "1a", 0.4095, 0.1243, 0.3251], ["Br", "1a", 0.7588, 0.2829, 0.7333], ["Cl", "1a", 0.005, 0.8799, 0.3607], ["Cl", "1a", 0.2345, 0.6331, 0.1217], ["Cl", "1a", 0.4425, 0.476, 0.9551], ["Cl", "1a", 0.5039, -0.0321, 0.7869], ["Cl", "1a", 0.7858, 0.3343, 0.2754], ["Cl", "1a", 0.9763, 0.6008, 0.6947]], "relaxed_in": "r²SCAN+rVV10", "starting_structure": "a calculated one from the Open Quantum Materials Database"}, "values": {"r²SCAN_gap_without_the_coupling_eV": 2.63, "r²SCAN_gap_with_the_coupling_eV": 2.56, "valence_top_at": "near k = (0.5, −0.46, 0.42)", "conduction_bottom_at": "near k = (0, 0.5, −0.08)", "valence_spin_splitting_meV": 13, "valence_spin_splitting_coefficient_α_eV_Å": 0.1, "conduction_spin_splitting_meV": 12, "conduction_spin_splitting_coefficient_α_eV_Å": 0.12}, "ground_state": {"method": "r²SCAN+rVV10", "program": "dft", "energy_above_hull_meV_per_atom": 25, "magnetic_order": "none"}, "notes_on_the_results": {"notes": ["Without the coupling, neither edge is a threefold level that lies clear of the other bands, so no split-off energy is given.", "Spins at the valence edge: the band's two branches lie 13 meV apart. The edge lies 0.070 Å⁻¹ from the zone-boundary point k = (0.5, −0.5, 0.5), where time reversal makes them meet, and 3.5 meV higher than the band there. Near that point they part by 2αk, with a linear coefficient α of 0.10 eV Å roughly along [2 1 −3] and next to nothing across it. The spins keep mostly to one axis, roughly along [3 2 −1]. Their component along it makes up 100% of their squared length, with each direction of k weighted by its splitting squared. Rashba's pattern makes up 23% of the spins' squared length, with the same weights.", "Spins at the conduction edge: the band's two branches lie 12 meV apart. The edge lies 0.063 Å⁻¹ from the zone-boundary point k = (0, 0.5, 0), where time reversal makes them meet, and 4.1 meV lower than the band there. Near that point they part by 2αk, with a linear coefficient α of 0.12 eV Å roughly along [1 0 −1] and next to nothing across it. The spins keep mostly to one axis, roughly along [3 −1 3]. Their component along it makes up 100% of their squared length, with each direction of k weighted by its splitting squared. Rashba's pattern makes up 46% of the spins' squared length, with the same weights."]}, "run_times": {"this_property": ["r²SCAN single point (10 atoms, 36 k-points): 13 s on 4 vCPUs (Intel Xeon).", "r²SCAN single point (10 atoms, 140 k-points): 7 s on 16 vCPUs (AMD EPYC).", "r²SCAN single point with band energies (10 atoms, 36 k-points, bands at 130 k-points): 6 s on 16 vCPUs (AMD EPYC).", "r²SCAN single point with band energies (10 atoms, 36 k-points, bands at 52 k-points): 38 s on 4 vCPUs (Intel Xeon).", "r²SCAN+SOC single point with band energies (10 atoms, 36 k-points, with a search for the band edges over many further k-points): 22 s on 16 vCPUs (AMD EPYC).", "Together these used 13 vCPU-minutes."]}}